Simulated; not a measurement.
{"series": "SiCH3* → CH3* + Si* on δ-Ni₂Si(100)", "what_changes": "the layer that covers the face", "about": "These values are gathered from the members' own records, and the series may have further members that aren't given here. A pair of members is compared in the methods that have both. The methods disagree on it if two put it in opposite orders, each by more than any stated margin, and it's otherwise too close to tell if one is within that margin. Signs are counted likewise. A percentage is null where the mean size is within the margin. Agreement between methods doesn't show that they're right.", "quantities": [{"quantity": "the top above the reactants, in eV", "methods_and_checks": ["Plane-wave PAW DFT. rev-vdW-DF2 made the structures and vibrations, from starts that learned potentials proposed, and r²SCAN+rVV10, optB88-vdW and RPBE are single points on those structures. optB88-vdW is close kin to rev-vdW-DF2, so their agreement shows little. RPBE has no dispersion, so it binds large fragments too weakly, to the slab and to each other. A star marks what is adsorbed. Energies are electronic, with no zero-point energy unless they say so. PET-MAD ran with D3 dispersion. A covered cell keeps its whole layer, and no barrier to getting through that is counted. Against 15 barriers of small molecules on Ru, Rh, Ir and NiAl, derived from measurements (three are those of functionals that match molecular beams, one of them RPBE), the mean absolute error was 0.41 eV (46% of the mean size) in rev-vdW-DF2, 0.50 (55%) in r²SCAN+rVV10, 0.35 (39%) in optB88-vdW and 0.16 (18%) in RPBE. On average rev-vdW-DF2 put the 7 from the gas 0.56 eV (77%) too low, the 5 splittings on the surface 0.29 eV (31%) too low and the 3 recombinations 0.28 eV (22%) too high. In rev-vdW-DF2, 29 differences between them of over 0.2 eV (0.87 on average) were 58% off, and 86% had the right sign. So rev-vdW-DF2 missed our pass mark (0.2 eV and 25%, with differences under 50% off and 85% right in sign). RPBE met it. Trends between faces are barely tested. No measured case had a halogen, a precursor or a large ligand, or was on Mo or a silicide. That check is of clean faces. Among spectators only two values were checked, water's binding among O on Ru and CO's barrier to burning among O on Rh (with 0.44 of a layer, against the measured 0.5), and the mean absolute error was 0.18 eV (20% of the mean size) in rev-vdW-DF2, 0.33 (37%) in r²SCAN+rVV10, 0.18 (21%) in optB88-vdW and 0.27 (30%) in RPBE. These are too few for a pass."], "members": [{"member": "none", "rev-vdW-DF2": 0.92, "r²SCAN+rVV10": 1.13, "optB88-vdW": 0.92, "RPBE": 0.94}, {"member": "PF3*, 3 in the cell, or 2.9 a nm²", "note": "Its own record lists doubts.", "rev-vdW-DF2": 1.19, "r²SCAN+rVV10": 1.4, "optB88-vdW": 1.18, "RPBE": 1.25}, {"member": "Si*, 14 in the cell, or 13.4 a nm²", "note": "Its own record lists doubts.", "rev-vdW-DF2": 1.46, "r²SCAN+rVV10": 1.49, "optB88-vdW": 1.75, "RPBE": 1.5}], "agreement": {"margin": 0.05, "all methods but RPBE": {"on_each_member's_sign": {"agree": 3, "disagree": 0}, "on_each_pair's_order": {"agree": 3, "disagree": 0}}, "all methods": {"on_each_member's_sign": {"agree": 3, "disagree": 0}, "on_each_pair's_order": {"agree": 3, "disagree": 0}}, "r²SCAN+rVV10 against rev-vdW-DF2": {"on_each_member's_sign": {"agree": 3, "disagree": 0}, "on_each_pair's_order": {"agree": 3, "disagree": 0}, "mean_difference": 0.15, "mean_absolute_difference_as_percent_of_the_mean_size": 12.6, "mean_absolute_difference_in_changes_between_members_as_percent_of_their_mean_size": 33.3}, "optB88-vdW against rev-vdW-DF2": {"on_each_member's_sign": {"agree": 3, "disagree": 0}, "on_each_pair's_order": {"agree": 3, "disagree": 0}, "mean_difference": 0.0933, "mean_absolute_difference_as_percent_of_the_mean_size": 8.4, "mean_absolute_difference_in_changes_between_members_as_percent_of_their_mean_size": 55.6}, "RPBE against rev-vdW-DF2": {"on_each_member's_sign": {"agree": 3, "disagree": 0}, "on_each_pair's_order": {"agree": 3, "disagree": 0}, "mean_difference": 0.04, "mean_absolute_difference_as_percent_of_the_mean_size": 3.4, "mean_absolute_difference_in_changes_between_members_as_percent_of_their_mean_size": 7.4}}}]}